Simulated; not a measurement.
{"formula": "SrGa2Si2O8", "space_group": "P2_1/c", "property": "surface energy and band edges", "of": {"face": "(0 0 1)", "termination": "O, with O at 0.72 Å, GaSi at 1.18 Å and SrO3 at 1.69 Å beneath it as cut"}, "method": {"name": "r²SCAN on a slab", "program": "dft"}, "notes": ["The cut isn't flat, but goes round some atoms.", "The cut breaks 5.0 Ga–O (1.82 to 1.84 Å) and 5.0 Sr–O (2.57 to 2.63 Å) bonds per nm², for the two new faces together.", "The slab is bare and stoichiometric. A learned potential (PET-OMat) chose its cut and starting positions, from which r²SCAN relaxed it, with its middle held.", "The remaining notes are on the crystal's structure and ground state.", "The gap in r²SCAN is typically 20 to 30% too narrow, by our tests."], "caution": "Some of these results are doubtful; see the notes after them.", "structure": {"cell": {"a": 8.406, "b": 9.512, "c": 9.01, "beta": 90.72}, "sites": [["Sr", "4e", 0.2484, 0.0865, 0.1113], ["Ga", "4e", 0.0731, 0.6902, 0.0534], ["Ga", "4e", 0.4305, 0.0747, 0.7282], ["Si", "4e", 0.0595, 0.0817, 0.7435], ["Si", "4e", 0.4463, 0.7008, 0.062], ["O", "4e", 0.0115, 0.0689, 0.3098], ["O", "4e", 0.0593, 0.6285, 0.6232], ["O", "4e", 0.0635, 0.1932, 0.6074], ["O", "4e", 0.2365, 0.0741, 0.8197], ["O", "4e", 0.2747, 0.6441, 0.0067], ["O", "4e", 0.4261, 0.1965, 0.5727], ["O", "4e", 0.4382, 0.6363, 0.6193], ["O", "4e", 0.4842, 0.0985, 0.3058]], "relaxed_in": "r²SCAN", "starting_structure": "a calculated one from the Materials Project", "slab": {"atoms": 104, "thickness_A": 18.0, "surface_cell": {"a": 8.41, "b": 9.51, "gamma": 90.0}}}, "values": {"surface_energy_J_per_m2": null, "ionisation_energy_eV": null, "electron_affinity_eV": null}, "ground_state": {"method": "r²SCAN", "program": "dft", "energy_above_hull_meV_per_atom": 0, "magnetic_order": "none"}, "notes_on_the_results": {"notes": ["More than 3.5 Å below the face, neighbouring atoms move 1.0 Å against each other as the slab relaxes, so it may no longer be a piece of this crystal. So its figures are unreliable, and none is given as a value.", "The remaining notes are on the crystal's structure and ground state.", "Learned potentials relaxed some other structures of this formula and put them higher, and DFT didn't calculate them, so one may still be lower."], "on_the_method": {"known_error": "None applies, since it gives no value."}}, "run_times": {"this_property": ["The learned potential PET-OMat, first guess at the structure, which DFT may not use (52 atoms): 19 s on 4 vCPUs (AMD EPYC).", "The learned potential PET-OMat, screening and relaxations of candidate slabs, 4 runs: from 2.7 min (at most 128 atoms, 1 face) to 15 min (at most 128 atoms, 9 faces) on 16 vCPUs, summing to 32 min.", "r²SCAN relaxation in a fixed cell, 5 runs (cell with vacuum): from 53 s (104 atoms, 4 k-points, 7 steps) to 2.5 min (260 atoms, 2 k-points, 7 steps) on 16 vCPUs (AMD EPYC), summing to 7.5 min.", "r²SCAN single point, 10 runs: from 11 s (52 atoms, 3×3×3 k-mesh) to 3.6 min (260 atoms, 6 k-points, cell with vacuum) on 16 vCPUs, summing to 11 min.", "r²SCAN single point with band energies, 3 runs: from 11 s (52 atoms, 16 k-points, bands at 1 k-point) to 7.1 min (260 atoms, 6 k-points, bands at 9 k-points, cell with vacuum) on 16 vCPUs (AMD EPYC), summing to 12 min.", "r²SCAN single point with band energies (52 atoms, 8 k-points, bands at 1 k-point): 18 s on 4 vCPUs (AMD EPYC).", "HSE06 single point (52 atoms, 8 k-points): 24 s on 32 vCPUs (AMD EPYC).", "HSE06 single point, 2 runs (cell with vacuum): 2.4 min (104 atoms, 4 k-points) and 5.8 min (156 atoms, 2 k-points) on 16 vCPUs (AMD EPYC).", "Together these used 19 vCPU-hours.", "These runs were for 3 cuts of its faces together."]}}